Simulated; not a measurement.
{"material": "amorphous SiO₂/largely crystalline HfO₂ with an oxide layer of 50% Mg and 50% Th", "family": "dipole layers between amorphous silica and largely crystalline hafnia", "design": {"dopant": "Th", "codopant": "Mg", "share": 50}, "added_cations_1e14_per_cm2": {"Mg": 3.63, "Th": 3.63}, "method": "Learned potentials made this structure. NEP89 quenched the two films, and PET-MAD relaxed them, and then, with every mass set to 25 u, melted the middle of the stack at 5000 K, held it at 3200 K for 4.5 ps, cooled it to 1400 K in 9 ps and then to 100 K, and relaxed it. r²SCAN at 500 eV (PAW, Γ point, dipole correction) then relaxed it for up to 12 steps, towards 0.12 eV/Å. Atoms tagged 0 stayed where the potentials put them, and those tagged 2 moved as one body. The undoped stacks' and crystalline oxides' values were calculated beforehand in the DFT code, with the same PAW files. A threshold shift is the vacuum step of a blank, which is the same stack with a layer of HfO₂, less this stack's.", "check_against_measurements": "This method missed its check: for six elements, differences between mean shifts were 0.32 V off, where 0.25 was allowed and predicting no change gives 0.44. That supports a large change's direction, and not its size. The other quantities are unchecked. No measured shift was compared for Th.", "limits": "There is no silicon channel, gate metal or fixed charge, and the layer was put at the interface by hand. The potentials have no explicit long-range electrostatics. PET-MAD's energies favour large dipoles more than r²SCAN's do, so it probably exaggerates differences between layers. The slab's free faces can set its gap. The melt's height is fixed by an assumed volume for each oxide, which the added thickness mostly repeats.", "note": "This is one small glass. Its step scatters from glass to glass by 0.6 to 1.2 V, depending on the layer, so only the mean of many is a prediction. A state's shares are as the DFT code divides it among the atoms, and another division would give other shares.", "zero_of_the_shifts": "The blank only adds HfO₂ to HfO₂, which should shift nothing, yet its vacuum step lies 0.26 ± 0.05 V from that of the stack with no layer, for an unknown cause. So the zero of these shifts is unsure by about that much, and those from the blank were mostly more negative than the measured ones.", "threshold_shift_of_all_cells_V": {"mean": -0.279, "standard_error": 0.066, "cells": 128, "mean_from_the_stack_with_no_layer": -0.014}, "r2SCAN": {"vacuum_step_hafnia_less_silica_eV": -2.23, "slab_gap_eV": 2.86, "highest_filled_state_shares": {"O": 0.96, "Si": 0.02, "Hf": 0.0, "Mg": 0.02, "Th": 0.0}, "lowest_empty_state_shares": {"O": 0.38, "Si": 0.0, "Hf": 0.62, "Mg": 0.0, "Th": 0.0}, "threshold_shift_V": 1.264, "largest_force_left_eV_per_angstrom": 0.079, "dopants": {"Mg": {"effective_coordination_number": 4.09, "oxygen_bond_angstrom": 1.995, "share_of_its_oxygens_on_Si": 0.83, "share_of_its_oxygens_on_Hf": 0.17}, "Th": {"effective_coordination_number": 5.08, "oxygen_bond_angstrom": 2.318, "share_of_its_oxygens_on_Si": 0.73, "share_of_its_oxygens_on_Hf": 0.32}}, "Si_O_Si_bridges": 37, "oxygens_on_one_Si": 22, "O_O_bonds": 0}, "HSE06_on_that_structure": {"vacuum_step_hafnia_less_silica_eV": -2.393, "slab_gap_eV": 3.904}, "structure_from_the_learned_potentials": {"cell_angstrom": [10.5, 10.5, 29.0], "elements": "O Si Si Si O O O Si O O O O O O O Si O O Si Si O O Si O O Si O O Si O Si O Si O Si O O O Si O O O O O Si Si O O O Si O O O O Si O O Si O O O O O Si O Si O Si Si Si O O O O Hf O O O Hf Hf O Hf O Hf Hf O O Hf O O O O Hf O O O O Hf Hf O O O Hf O O Hf O O O O Hf O Hf Hf O O Hf Hf Hf O O O O O O O O O Hf O O Hf Hf Hf Hf O O O O Hf O O O O O Mg O O Th Mg O Mg O O O O O O O Th Th Mg Th O", "tags": "00010101100101010011101101110001011110000001000010010101011110101100010112121211111222221212111212222222112122211212121121221211112122121122211111111111111111111111", "positions_angstrom": [[7.743, 0.365, 5.63], [9.655, 6.299, 8.249], [7.18, 1.645, 6.505], [8.11, 6.506, 10.909], [1.966, 5.513, 5.832], [2.65, 4.0, 9.721], [10.245, 7.582, 7.464], [2.165, 8.957, 10.35], [1.482, 2.219, 11.202], [6.762, 8.245, 5.436], [7.498, 1.3, 8.083], [1.591, 7.515, 10.655], [8.402, 5.485, 7.598], [8.198, 1.014, 12.573], [0.429, 5.288, 8.171], [4.028, 0.851, 15.304], [3.124, 0.401, 6.857], [3.268, 7.054, 7.595], [1.281, 0.102, 14.407], [1.886, 3.821, 11.102], [5.778, 4.566, 12.211], [9.973, 4.476, 5.879], [7.01, 3.926, 11.343], [8.096, 3.842, 12.545], [5.882, 6.712, 7.423], [2.404, 4.832, 13.813], [9.023, 6.461, 12.22], [7.426, 10.376, 10.186], [1.796, 0.036, 7.727], [5.55, 1.588, 6.306], [4.544, 6.226, 8.181], [3.574, 9.043, 11.192], [3.195, 3.532, 8.273], [9.268, 6.812, 9.735], [4.534, 3.817, 15.659], [7.031, 2.447, 10.674], [3.861, 4.903, 14.592], [1.057, 1.199, 8.621], [6.973, 10.341, 8.632], [4.412, 6.795, 5.296], [4.245, 4.676, 7.799], [9.366, 8.758, 5.445], [4.045, 2.17, 8.382], [1.129, 10.189, 10.87], [7.913, 9.271, 6.025], [8.308, 4.665, 6.201], [7.144, 5.593, 5.398], [2.264, 9.379, 8.772], [4.218, 7.822, 13.669], [2.872, 6.86, 6.017], [5.365, 10.351, 8.274], [4.569, 6.393, 9.749], [7.734, 9.245, 7.674], [9.06, 8.61, 14.348], [6.051, 6.814, 5.811], [9.602, 1.482, 10.48], [7.751, 3.126, 6.175], [8.041, 1.173, 10.993], [2.874, 4.468, 12.259], [5.498, 6.508, 17.756], [7.504, 5.073, 10.323], [1.903, 3.441, 7.261], [6.836, 7.472, 11.105], [0.908, 4.65, 6.738], [0.469, 4.511, 11.453], [8.15, 7.366, 14.866], [0.64, 10.018, 6.756], [0.274, 8.526, 6.264], [4.538, 0.976, 7.424], [0.682, 1.113, 10.24], [1.712, 7.989, 5.627], [4.67, 2.309, 15.03], [0.71, 5.923, 17.858], [2.126, 5.754, 21.882], [1.801, 0.194, 17.786], [10.099, 2.259, 21.676], [0.987, 10.277, 15.96], [2.127, 9.254, 21.885], [1.765, 4.124, 17.919], [4.841, 5.825, 19.53], [9.9, 3.597, 17.753], [9.682, 5.388, 19.367], [6.196, 7.574, 20.008], [3.593, 9.253, 23.282], [6.257, 0.51, 22.181], [7.372, 2.261, 21.883], [4.845, 5.759, 21.698], [6.257, 7.508, 22.181], [1.406, 2.128, 18.225], [4.888, 0.507, 23.655], [2.788, 7.583, 16.588], [7.703, 4.01, 23.699], [10.009, 8.992, 19.566], [5.913, 4.103, 19.992], [0.797, 4.055, 19.933], [7.37, 9.26, 21.886], [0.055, 0.962, 13.86], [3.593, 2.253, 23.283], [8.85, 2.258, 23.263], [10.142, 7.509, 23.63], [7.701, 0.511, 23.698], [10.098, 5.758, 21.676], [3.592, 5.753, 23.28], [4.844, 9.259, 21.699], [0.865, 7.519, 20.097], [2.196, 7.394, 18.565], [2.445, 7.503, 23.699], [1.369, 3.715, 14.345], [2.445, 4.003, 23.698], [4.888, 7.505, 23.656], [1.013, 0.503, 22.164], [8.104, 5.569, 17.922], [6.961, 2.427, 19.667], [1.013, 4.003, 22.161], [3.069, 9.606, 18.844], [2.444, 0.503, 23.704], [8.049, 3.863, 16.821], [8.85, 5.757, 23.263], [10.205, 2.268, 19.482], [3.431, 3.81, 16.849], [10.143, 4.005, 23.631], [8.598, 3.684, 19.926], [10.14, 0.508, 23.631], [4.888, 4.007, 23.657], [8.874, 7.224, 19.645], [4.846, 2.26, 21.7], [6.059, 0.551, 19.96], [8.077, 0.538, 15.855], [4.858, 9.265, 19.597], [3.744, 7.523, 19.856], [2.127, 2.252, 21.885], [7.342, 7.464, 18.24], [1.012, 7.504, 22.161], [8.848, 9.258, 23.263], [7.367, 0.25, 17.532], [7.372, 5.759, 21.884], [3.0, 5.365, 18.912], [8.572, 1.172, 19.06], [7.703, 7.508, 23.698], [6.257, 4.009, 22.182], [10.098, 9.258, 21.676], [4.955, 10.056, 15.065], [0.576, 0.346, 19.833], [0.71, 8.813, 17.938], [5.86, 9.275, 17.822], [0.265, 6.478, 11.423], [8.471, 9.233, 18.273], [6.836, 6.707, 14.131], [0.666, 7.638, 15.373], [6.996, 4.7, 13.981], [8.63, 3.667, 15.002], [3.297, 9.412, 13.043], [6.084, 4.34, 15.802], [1.651, 6.268, 13.901], [3.385, 0.803, 16.765], [9.318, 6.357, 15.384], [2.818, 0.666, 14.137], [7.334, 7.914, 16.214], [1.433, 9.122, 13.746], [5.006, 7.816, 15.708], [9.989, 3.092, 13.247], [8.7, 0.009, 14.116], [4.886, 6.756, 11.792], [6.848, 2.394, 17.67]]}, "structure_after_r2SCAN": {"cell_angstrom": [10.5, 10.5, 29.0], "elements": "O Si Si Si O O O Si O O O O O O O Si O O Si Si O O Si O O Si O O Si O Si O Si O Si O O O Si O O O O O Si Si O O O Si O O O O Si O O Si O O O O O Si O Si O Si Si Si O O O O Hf O O O Hf Hf O Hf O Hf Hf O O Hf O O O O Hf O O O O Hf Hf O O O Hf O O Hf O O O O Hf O Hf Hf O O Hf Hf Hf O O O O O O O O O Hf O O Hf Hf Hf Hf O O O O Hf O O O O O Mg O O Th Mg O Mg O O O O O O O Th Th Mg Th O", "tags": "00010101100101010011101101110001011110000001000010010101011110101100010112121211111222221212111212222222112122211212121121221211112122121122211111111111111111111111", "positions_angstrom": [[7.743, 0.365, 5.63], [9.655, 6.299, 8.249], [7.18, 1.645, 6.505], [8.165, 6.599, 10.968], [1.966, 5.513, 5.832], [2.662, 3.96, 9.741], [10.245, 7.582, 7.464], [2.152, 8.906, 10.352], [1.52, 2.099, 11.202], [6.762, 8.245, 5.436], [7.498, 1.3, 8.083], [1.56, 7.456, 10.568], [8.402, 5.485, 7.598], [8.107, 0.962, 12.558], [0.429, 5.288, 8.171], [3.854, 0.537, 15.254], [3.124, 0.401, 6.857], [3.268, 7.054, 7.595], [1.144, -0.171, 14.398], [1.905, 3.698, 11.113], [5.771, 4.273, 12.266], [9.973, 4.476, 5.879], [7.062, 3.885, 11.356], [8.214, 3.851, 12.49], [5.882, 6.712, 7.423], [2.373, 4.561, 13.856], [9.122, 6.504, 12.232], [7.426, 10.356, 10.178], [1.796, 0.036, 7.727], [5.55, 1.588, 6.306], [4.544, 6.226, 8.181], [3.509, 9.026, 11.246], [3.195, 3.532, 8.273], [9.268, 6.774, 9.738], [4.475, 3.451, 15.686], [7.13, 2.463, 10.592], [3.807, 4.601, 14.687], [1.057, 1.199, 8.621], [6.973, 10.341, 8.632], [4.412, 6.795, 5.296], [4.245, 4.676, 7.799], [9.366, 8.758, 5.445], [4.045, 2.17, 8.382], [1.037, 10.092, 10.841], [7.913, 9.271, 6.025], [8.308, 4.665, 6.201], [7.144, 5.593, 5.398], [2.264, 9.379, 8.772], [4.118, 7.376, 13.604], [2.872, 6.86, 6.017], [5.365, 10.351, 8.274], [4.584, 6.395, 9.747], [7.734, 9.245, 7.674], [8.915, 8.356, 14.371], [6.051, 6.814, 5.811], [9.623, 1.458, 10.54], [7.751, 3.126, 6.175], [8.04, 1.143, 10.972], [2.882, 4.261, 12.313], [5.371, 6.088, 17.7], [7.347, 5.214, 10.47], [1.903, 3.441, 7.261], [6.943, 7.622, 11.179], [0.908, 4.65, 6.738], [0.486, 4.381, 11.463], [8.039, 7.047, 14.77], [0.64, 10.018, 6.756], [0.274, 8.526, 6.264], [4.538, 0.976, 7.424], [0.687, 1.036, 10.228], [1.712, 7.989, 5.627], [4.621, 1.953, 15.037], [0.591, 5.511, 17.824], [1.979, 5.34, 21.822], [1.718, -0.182, 17.758], [9.952, 1.844, 21.616], [0.833, 10.019, 15.959], [1.98, 8.84, 21.825], [1.651, 3.719, 17.874], [4.715, 5.408, 19.468], [9.816, 3.171, 17.694], [9.566, 4.991, 19.302], [6.083, 7.161, 19.941], [3.446, 8.839, 23.222], [6.11, 0.096, 22.121], [7.226, 1.847, 21.823], [4.698, 5.345, 21.638], [6.11, 7.094, 22.121], [1.33, 1.736, 18.226], [4.741, 0.093, 23.595], [2.686, 7.214, 16.572], [7.556, 3.596, 23.639], [9.879, 8.597, 19.485], [5.79, 3.691, 19.943], [0.67, 3.655, 19.893], [7.223, 8.846, 21.826], [-0.107, 0.622, 13.812], [3.446, 1.838, 23.223], [8.703, 1.844, 23.203], [9.995, 7.094, 23.57], [7.554, 0.097, 23.638], [9.951, 5.343, 21.616], [3.445, 5.339, 23.22], [4.698, 8.844, 21.639], [0.728, 7.124, 20.043], [2.076, 6.988, 18.534], [2.298, 7.088, 23.639], [1.348, 3.414, 14.352], [2.298, 3.589, 23.638], [4.741, 7.09, 23.596], [0.866, 0.089, 22.104], [8.014, 5.159, 17.845], [6.843, 2.021, 19.602], [0.866, 3.589, 22.101], [2.951, 9.2, 18.825], [2.297, 0.089, 23.644], [7.962, 3.434, 16.756], [8.703, 5.343, 23.203], [10.087, 1.86, 19.42], [3.385, 3.399, 16.882], [9.996, 3.591, 23.571], [8.478, 3.271, 19.852], [9.993, 0.094, 23.571], [4.741, 3.593, 23.597], [8.754, 6.826, 19.566], [4.699, 1.846, 21.64], [5.941, 0.13, 19.917], [7.863, 0.159, 15.784], [4.749, 8.851, 19.53], [3.633, 7.11, 19.802], [1.98, 1.838, 21.825], [7.227, 7.038, 18.152], [0.865, 7.09, 22.101], [8.702, 8.844, 23.203], [7.226, -0.158, 17.476], [7.225, 5.344, 21.824], [2.87, 4.958, 18.893], [8.461, 0.75, 19.009], [7.556, 7.094, 23.638], [6.11, 3.595, 22.122], [9.951, 8.844, 21.616], [4.608, 9.666, 14.832], [0.456, -0.066, 19.796], [0.598, 8.419, 17.872], [5.718, 8.879, 17.74], [0.316, 6.348, 11.359], [8.351, 8.814, 18.173], [6.763, 6.37, 13.982], [0.53, 7.359, 15.342], [6.957, 4.336, 13.99], [8.548, 3.244, 14.948], [3.335, 9.136, 13.14], [6.028, 3.978, 15.805], [1.6, 5.973, 13.998], [3.319, 0.414, 16.759], [9.199, 6.033, 15.295], [2.59, 0.559, 14.162], [7.16, 7.479, 16.129], [1.413, 8.843, 13.792], [4.822, 7.354, 15.646], [9.993, 2.802, 13.171], [8.548, -0.248, 14.022], [5.111, 6.544, 11.774], [6.74, 1.988, 17.621]]}, "run_times": ["melt and quench of 2 cells with the learned potential PET-MAD, 64 runs (164 atoms): 2,047 to 6,307 s each on 4 vCPUs (AMD EPYC, Intel Xeon).", "r²SCAN relaxation, 128 runs (164 atoms): 174 to 1,179 s each on 16 vCPUs (AMD EPYC, Intel Xeon).", "HSE06 single point, 4 runs (164 atoms): 700 to 747 s each on 16 vCPUs (AMD EPYC)."]}